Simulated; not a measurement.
{"material": "PbI₂ on phosphorene", "family": "stacked monolayers of unlike semiconductors", "design": {"first": "phosphorene", "second": "PbI2"}, "what": "The band offsets of one monolayer on another. The barrier for an electron is the second sheet's conduction edge less the first's, and for a hole the first's valence edge less the second's. Where a sheet's two faces are of different elements, the one named last faces the other sheet. A polar sheet's free structure may be given either way up. No sheet's stability was tested. Structures are Cartesian, in Å.", "method": "The programs are VASP 6.6.1 (our patched build r9) and our DFT code, both without spin polarisation. Each free sheet is relaxed in r²SCAN+rVV10 in VASP, within its structure type, after a rough relaxation in PBEsol. Its band edges against the vacuum are from HSE06 in VASP, plus a shift by spin–orbit coupling. Its r²SCAN edges, which are given for comparison, are also VASP's, without the coupling. For phosphorene, the spin–orbit shift is from r²SCAN in VASP. For PbI₂, the spin–orbit shift is the difference between HSE06's bands with and without the coupling, in our DFT code. That sheet's bands are then interpolated onto a finer k-mesh, with the help of r²SCAN's bands with the coupling, also from our DFT code. A slightly strained common cell gives the spacing, the binding and the dipole that joining makes, which is added to the offsets. The stack is relaxed in r²SCAN+rVV10 in VASP, with no dipole correction, and then in our DFT code, with a dipole correction, to forces of 0.03 eV/Å. Its binding and dipole are from single points in r²SCAN+rVV10 in our DFT code, with a dipole correction and without spin–orbit coupling. The common cell stands for a twisted or incommensurate stack, on which the spacing and binding depend. The sheets' mixing of states and screening of each other are left out, as are excitons, and an alloy is one ordered cell. The check against measurements used only VASP, with spin–orbit shifts from r²SCAN, so the steps in our DFT code are untested against measurement.", "check_against_measurements": {"summary": "No barrier for electrons was scored against a measurement in this family. Five between dichalcogenides of Mo, W or Pt were missed by 0.07 eV on average (Baranowski 2017, Li 2021, Catanzaro 2023, Zhao 2024, Zhang 2025). The one that was found for another sheet, from MoS₂ into BN, is converted from two measurements for holes that disagree (Xing 2020, Huberich 2026), and the calculation is 1.3 eV under their mean. The barrier for holes failed its check, mostly through doubtful measurements that it missed by up to 2.8 eV, as from WSe₂ into SnS₂ (Zribi 2019). It was 0.4 to 0.5 eV too small into BN from three dichalcogenides (Ulstrup 2019, Sushko 2020, Magorrian 2022), and 0.4 too large from MoSe₂ into PbI₂ (Xiao 2020). From WS₂ into GaS it is 0.97 eV, against 0.58 for stoichiometric GaS and 0.92 for a sulphur-poor film (Lu 2021). The least change below is a guess from those misses. No binding energy was checked.", "properties": {"barrier for electrons": {"bar": "unchecked", "least_change_taken_as_resolved": "0.6 eV"}}, "failed": {"barrier for holes": "an error in a change of 1.12 eV, against a bar of 0.35 and 1.07 for predicting no change, mostly through three doubtful measurements among nine"}}, "first": {"name": "phosphorene", "formula": "P", "structure_type": "puckered, like black phosphorus", "edges_against_the_facing_vacuum_eV": {"r2SCAN": {"valence": -5.189, "conduction": -4.121}, "HSE06": {"valence": -5.442, "conduction": -3.887}, "HSE06_with_spin_orbit_shift": {"valence": -5.441, "conduction": -3.887}}, "edges_in_this_cell's_zone": ["0.09 Å⁻¹ from Γ", "Γ"], "gap_eV": 1.554, "least_direct_gap_eV": 1.555, "vacuum_rise_from_far_to_facing_side_eV": 0.0, "before_relaxing": {"symbols": ["P", "P", "P", "P"], "cell": [[3.2956, 0.0, 0.0], [0.0, 4.5368, 0.0], [0.0, 0.0, 16.0972]], "positions": [[0.0, 0.362944, 9.0972], [1.6478, 1.905456, 9.0972], [1.6478, 2.631344, 7.0], [0.0, -0.362944, 7.0]]}, "relaxed": {"symbols": ["P", "P", "P", "P"], "cell": [[3.280529, 0.0, 0.0], [0.0, 4.582374, 0.0], [0.0, 0.0, 16.082284]], "positions": [[0.0, 0.414175, 9.082284], [1.640265, 1.877012, 9.082284], [1.640265, 2.705361, 7.0], [0.0, 4.168199, 7.0]]}}, "second": {"name": "PbI2", "formula": "PbI2", "structure_type": "octahedra, like CdI₂", "edges_against_the_facing_vacuum_eV": {"r2SCAN": {"valence": -6.648, "conduction": -3.652}, "HSE06": {"valence": -6.923, "conduction": -3.611}, "HSE06_with_spin_orbit_shift": {"valence": -6.747, "conduction": -4.297}}, "edges_in_this_cell's_zone": ["0.29 Å⁻¹ from Γ", "Γ"], "gap_eV": 2.45, "least_direct_gap_eV": 2.702, "vacuum_rise_from_far_to_facing_side_eV": 0.0, "before_relaxing": {"symbols": ["I", "Pb", "I"], "cell": [[4.4902, 0.0, 0.0], [-2.2451, 3.888627, 0.0], [0.0, 0.0, 17.543427]], "positions": [[0.0, 2.592418, 7.0], [0.0, 0.0, 8.771713], [2.2451, 1.296209, 10.543427]]}, "relaxed": {"symbols": ["I", "Pb", "I"], "cell": [[4.564774, 0.0, 0.0], [-2.282387, 3.95321, 0.0], [0.0, 0.0, 17.767776]], "positions": [[-0.0, 2.635473, 7.0], [-0.0, 0.0, 8.883888], [2.282387, 1.317737, 10.767776]]}}, "alignment": "type II, with electrons in PbI₂ and holes in phosphorene, 1.07 eV apart", "barriers_from_first_into_second_eV": {"electron": -0.487, "hole": 1.382}, "stack": {"principal_strains": [[0.0069, -0.0066], [0.0068, -0.0068]], "spacing_A": 3.597, "rigid_binding_meV_per_A2": 12.32, "rise_of_second_sheet_by_the_dipole_eV": -0.077, "before_relaxing": {"symbols": ["P", "P", "P", "P", "P", "P", "P", "P", "P", "P", "P", "P", "P", "P", "P", "P", "P", "P", "P", "P", "P", "P", "P", "P", "P", "P", "P", "P", "P", "P", "P", "P", "P", "P", "P", "P", "P", "P", "P", "P", "P", "P", "P", "P", "P", "P", "P", "P", "I", "Pb", "I", "I", "Pb", "I", "I", "Pb", "I", "I", "Pb", "I", "I", "Pb", "I", "I", "Pb", "I", "I", "Pb", "I", "I", "Pb", "I", "I", "Pb", "I", "I", "Pb", "I"], "cell": [[7.954782, 0.0, 0.0], [0.132145, 22.683192, 0.0], [0.0, 0.0, 23.39606]], "positions": [[5.661993, 20.451225, 9.082284], [5.17013, 18.299228, 9.082284], [5.645474, 17.615827, 7.0], [7.816219, 17.354095, 7.0], [2.999387, 18.560959, 9.082284], [2.507524, 16.408962, 9.082284], [2.982868, 15.725561, 7.0], [5.153613, 15.463829, 7.0], [5.628957, 14.780427, 9.082284], [5.137094, 12.62843, 9.082284], [5.612438, 11.945029, 7.0], [7.783183, 11.683297, 7.0], [0.336781, 16.670693, 9.082284], [7.7997, 14.518696, 9.082284], [0.320262, 13.835295, 7.0], [2.491007, 13.573563, 7.0], [2.966351, 12.890161, 9.082284], [2.474488, 10.738164, 9.082284], [2.949831, 10.054763, 7.0], [5.120576, 9.793031, 7.0], [5.59592, 9.109629, 9.082284], [5.104058, 6.957632, 9.082284], [5.579401, 6.274231, 7.0], [7.750146, 6.012499, 7.0], [0.303744, 10.999895, 9.082284], [7.766664, 8.847898, 9.082284], [0.287225, 8.164497, 7.0], [2.45797, 7.902765, 7.0], [2.933314, 7.219363, 9.082284], [2.441452, 5.067366, 9.082284], [2.916795, 4.383965, 7.0], [5.08754, 4.122233, 7.0], [5.562884, 3.438831, 9.082284], [5.071022, 1.286834, 9.082284], [5.546365, 0.603433, 7.0], [7.71711, 0.341701, 7.0], [0.270708, 5.329097, 9.082284], [7.733628, 3.1771, 9.082284], [0.254189, 2.493699, 7.0], [2.424934, 2.231967, 7.0], [2.900278, 1.548565, 9.082284], [2.54056, 22.07976, 9.082284], [3.015904, 21.396359, 7.0], [5.186649, 21.134627, 7.0], [0.369817, 22.341491, 9.082284], [7.832736, 20.189494, 9.082284], [0.353298, 19.506093, 7.0], [2.524043, 19.244361, 7.0], [5.718904, 18.316554, 16.39606], [4.406321, 20.584873, 14.512172], [3.06731, 18.316554, 12.628284], [1.728298, 16.048235, 16.39606], [0.415716, 18.316554, 14.512172], [7.031487, 16.048234, 12.628284], [5.692475, 13.779916, 16.39606], [4.379892, 16.048235, 14.512172], [3.040881, 13.779915, 12.628284], [1.701869, 11.511596, 16.39606], [0.389287, 13.779915, 14.512172], [7.005058, 11.511596, 12.628284], [5.666046, 9.243277, 16.39606], [4.353464, 11.511596, 14.512172], [3.014452, 9.243277, 12.628284], [1.67544, 6.974958, 16.39606], [0.362858, 9.243277, 14.512172], [6.978629, 6.974957, 12.628284], [5.639617, 4.706639, 16.39606], [4.327035, 6.974958, 14.512172], [2.988023, 4.706638, 12.628284], [1.649011, 2.43832, 16.39606], [0.336429, 4.706638, 14.512172], [6.9522, 2.438319, 12.628284], [5.613188, 0.17, 16.39606], [4.300606, 2.438319, 14.512172], [2.961594, 0.17, 12.628284], [1.754727, 20.584873, 16.39606], [0.31, 0.17, 14.512172], [7.057916, 20.584873, 12.628284]]}, "relaxed": {"symbols": ["P", "P", "P", "P", "P", "P", "P", "P", "P", "P", "P", "P", "P", "P", "P", "P", "P", "P", "P", "P", "P", "P", "P", "P", "P", "P", "P", "P", "P", "P", "P", "P", "P", "P", "P", "P", "P", "P", "P", "P", "P", "P", "P", "P", "P", "P", "P", "P", "I", "Pb", "I", "I", "Pb", "I", "I", "Pb", "I", "I", "Pb", "I", "I", "Pb", "I", "I", "Pb", "I", "I", "Pb", "I", "I", "Pb", "I", "I", "Pb", "I", "I", "Pb", "I"], "cell": [[7.954782, 0.0, 0.0], [0.132145, 22.683192, 0.0], [0.0, 0.0, 23.504364]], "positions": [[5.647942, 20.443828, 9.147394], [5.159379, 18.294337, 9.153501], [5.628727, 17.610958, 7.060987], [7.809743, 17.348713, 7.039735], [2.974254, 18.561597, 9.11032], [2.501906, 16.406273, 9.138405], [2.966707, 15.73264, 7.041477], [5.147584, 15.463949, 7.046438], [5.60705, 14.765728, 9.136627], [5.123514, 12.615374, 9.106683], [5.590554, 11.936295, 7.012153], [7.774618, 11.691297, 6.985862], [0.31804, 16.66508, 9.132415], [7.796411, 14.50872, 9.135638], [0.291538, 13.84294, 7.028407], [2.476056, 13.586876, 6.986082], [2.940006, 12.880322, 9.065758], [2.469805, 10.732382, 9.065182], [2.94478, 10.036498, 6.984133], [5.128324, 9.782897, 7.01699], [5.5826, 9.099728, 9.115972], [5.105644, 6.945076, 9.109964], [5.56677, 6.258786, 7.016246], [7.749233, 6.004922, 7.012021], [0.289981, 10.998449, 9.070045], [7.771796, 8.847272, 9.10233], [0.27392, 8.153422, 7.009954], [2.457005, 7.889453, 7.003147], [2.920571, 7.201972, 9.094295], [2.451679, 5.050285, 9.061219], [2.917373, 4.35439, 6.97857], [5.102219, 4.105766, 7.029929], [5.556726, 3.436335, 9.133747], [5.072326, 1.283442, 9.157211], [5.537093, 0.593348, 7.065285], [7.716491, 0.322848, 7.063984], [0.271353, 5.318829, 9.098629], [7.744808, 3.170851, 9.106719], [0.250524, 2.468386, 7.021437], [2.434084, 2.205156, 7.033175], [2.885535, 1.542059, 9.139319], [2.547134, 22.066171, 9.132215], [3.00396, 21.391588, 7.034486], [5.186763, 21.129291, 7.053757], [0.362948, 22.327715, 9.158377], [7.836103, 20.174442, 9.135488], [0.334357, 19.498711, 7.03599], [2.519592, 19.241872, 7.015623], [5.735849, 18.306168, 16.559407], [4.4124, 20.60034, 14.703061], [3.055175, 18.358626, 12.796161], [1.720474, 16.010004, 16.503587], [0.411626, 18.328536, 14.672776], [6.992306, 16.123115, 12.737363], [5.722422, 13.736195, 16.443238], [4.377856, 16.062586, 14.643862], [3.048081, 13.872714, 12.682156], [1.72407, 11.499226, 16.385314], [0.389982, 13.796865, 14.546504], [6.997407, 11.559567, 12.628244], [5.707802, 9.261144, 16.373726], [4.362648, 11.527701, 14.499304], [3.039763, 9.245184, 12.614543], [1.707581, 7.008047, 16.390542], [0.381837, 9.255893, 14.475269], [6.992266, 6.96095, 12.629493], [5.694825, 4.761501, 16.456942], [4.355611, 6.98653, 14.515549], [3.021717, 4.663182, 12.696439], [1.66428, 2.491478, 16.513066], [0.359681, 4.717764, 14.553992], [6.935286, 2.396869, 12.745003], [5.640164, 0.188061, 16.566698], [4.323145, 2.450468, 14.654605], [2.964217, 0.176156, 12.79839], [1.76264, 20.584985, 16.56813], [0.322188, 0.186008, 14.683748], [7.036142, 20.616588, 12.807414]]}}, "run_times": ["HSE06 bands of a free sheet in our DFT code, on 12×12 k-points (3 atoms): 80 s on 16 vCPUs (Intel Xeon).", "HSE06 bands of a free sheet with spin–orbit coupling in our DFT code, on 12×12 k-points (3 atoms): 552 s on 16 vCPUs (Intel Xeon).", "r²SCAN bands of a free sheet with spin–orbit coupling in our DFT code, on 24×24 k-points (3 atoms): 36 s on 16 vCPUs (Intel Xeon).", "relaxation in r²SCAN+rVV10, in our DFT code (78 atoms): 88 s on 16 vCPUs (Intel Xeon).", "single point in r²SCAN+rVV10, in our DFT code, 3 runs (30 to 78 atoms): 12 to 23 s each on 16 vCPUs (AMD EPYC, Intel Xeon)."]}